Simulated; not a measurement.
{"formula": "Ba2LaTaO6", "space_group": "R-3", "property": "electric field gradients and quadrupole couplings", "method": {"name": "r²SCAN", "program": "dft", "known_error": "In our tests on 74 crystals, 83 quadrupole couplings of various elements lay typically 10% from the measured ones, and within 25% four times in five, though small ones can be far off."}, "notes": ["The gradients are for atoms at rest. Vzz is the tensor's principal value of largest size. A coupling is the size of eQVzz/h, for the isotope's tabulated quadrupole moment Q (Stone, IAEA, INDC(NDS)-0833, 2021).", "Spin–orbit coupling is left out, which can move the gradients at and beside Ta. In our tests it moved some heavy elements' by next to nothing, and Bi's in Bi₂Se₃ by over half.", "The remaining notes are on the crystal's structure and ground state.", "In a wide-gap oxide of Ti, V, Nb, Ta, Mo or W, the gap in r²SCAN is typically 0 to 15% below the measured edge of absorption, by our tests."], "values": {"sites": {"Ba": {"Vzz_1e21_V_per_m2": 5.83, "asymmetry": 0.0, "isotope": "137Ba", "quadrupole_coupling_size_MHz": 33.3, "highest_NQR_line_MHz": 16.6}, "La": {"Vzz_1e21_V_per_m2": 6.87, "asymmetry": 0.0, "Vzz_axis": "along c", "isotope": "139La", "quadrupole_coupling_size_MHz": 34.2, "highest_NQR_line_MHz": 7.34}, "Ta": {"Vzz_1e21_V_per_m2": 1.43, "asymmetry": 0.0, "isotope": "181Ta", "quadrupole_coupling_size_MHz": 109, "highest_NQR_line_MHz": 23.4}, "O": {"Vzz_1e21_V_per_m2": -1.25, "asymmetry": 0.8, "isotope": "17O", "quadrupole_coupling_size_MHz": 0.776, "highest_NQR_line_MHz": 0.212}}}, "structure": {"cell": {"a": 6.156, "c": 14.806}, "sites": [["Ba", "6c", 0, 0, 0.2524], ["La", "3a", 0, 0, 0], ["Ta", "3b", 0, 0, 0.5], ["O", "18f", 0.034, 0.4571, 0.2444]], "relaxed_in": "r²SCAN", "starting_structure": "a calculated one from the Materials Project"}, "ground_state": {"method": "r²SCAN", "program": "dft", "energy_above_hull_meV_per_atom": 0, "magnetic_order": "none"}, "run_times": {"this_property": ["r²SCAN single point with electric field gradients (10 atoms, 6×6×6 k-mesh): 9 s on 4 vCPUs (AMD EPYC)."]}}